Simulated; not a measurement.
{"formula": "Ba3ZnPtO6", "space_group": "R-3c", "property": "point defect", "of": {"defect": "Co on Zn's site"}, "method": {"name": "r²SCAN supercell at one k-point, searched from several starting structures in PBEsol, corrected for its size, and set against HSE06's band edges", "program": "VASP 6.6.1, with our DFT code for the band edges and the permittivity, and pydefect 0.10.1 for the correction", "known_error": "Twenty-nine levels of Ti to Cu, nearly all in tetrahedral semiconductors, were 0.2 eV from measured ones on average, but both in gaps of over 3.5 eV were 0.8 too high; formation energies were 0.5 eV off for Schottky and Frenkel pairs, nearly all in halides, and a like calculation of neutral oxygen vacancies was 0.8 eV off."}, "notes": ["Charges from +3 to −3 were calculated, in a supercell of 66 atoms whose images lie 10.1 Å apart. There, at one mean-value k-point, away from Γ, VASP relaxed 38 defect structures with PBEsol, and then, with r²SCAN, the best at each charge that the defect held. A relaxation stops, often at its first step in the second functional, once it is predicted to gain under 4 meV more in the first or 8 meV in the second, and that gain is counted. One that runs out of steps may have up to 50 meV left. The size correction (after Kumagai and Oba) uses a static permittivity of 15.1 to 15.2 by axis.", "The band edges are HSE06's, by our DFT code, 4.3 eV apart. Aligned by the mean electrostatic potential, HSE06's valence-band top lies 0.87 eV below r²SCAN's, and its conduction-band bottom 0.49 eV above r²SCAN's, whose gap is 2.94 eV with the supercell's settings. These values leave out spin–orbit coupling, which narrows the ground state's gap by 0.10 eV. Unless it is said below, a deep level stays put while those edges move, so its depth changes by that edge's shift.", "Only the nearest neighbours are listed, so longer bonds may be left out.", "The remaining notes are on the crystal's structure and ground state.", "In our tests on compounds of Rh, Ir, Pd, Pt or Au with oxygen or a halogen, the gap in r²SCAN was typically 30 to 50% narrower than HSE06's, which may itself be too wide.", "With spin–orbit coupling a gap in r²SCAN is usually too narrow, so it needn't be nearer the real one than the gap without."], "caution": "Some of these results are doubtful; see the notes after them.", "structure": {"cell": {"a": 10.118, "c": 11.49}, "sites": [["Ba", "18e", 0.3621, 0, 0.25], ["Zn", "6a", 0, 0, 0.25], ["Pt", "6b", 0, 0, 0], ["O", "36f", 0.0161, 0.1619, 0.3856]], "relaxed_in": "r²SCAN", "starting_structure": "a guess, made by putting other elements into another crystal's structure, and relaxing or resizing it with learned potentials"}, "values": {"stable_charges": null, "transition_levels": null, "formation_energy_with_fermi_level_at_valence_band_top_eV": null, "formation_energy_with_fermi_level_in_mid_gap_eV": null}, "ground_state": {"method": "r²SCAN", "program": "our DFT code", "energy_above_hull_meV_per_atom": 0, "magnetic_order": "none"}, "notes_on_the_results": {"notes": ["The defect's levels aren't settled, since at a charge of −3 a run didn't finish or didn't settle.", "The study goes on without counting those runs of the defect, so none of the numbers below is settled. As the Fermi level rises through the gap, the defect's charge goes from +2 to +1, then 0, then −3. (+2/+1) lies 0.17 eV above the valence-band top and 4.14 eV below the conduction-band bottom. (+1/0) lies 1.03 eV above the valence-band top and 3.28 eV below the conduction-band bottom. (0/−3) lies 3.22 eV above the valence-band top and 1.09 eV below the conduction-band bottom. It takes more than one electron at once, but there the charge −1 lies 0.09 eV higher and −2 lies 0.00 eV higher, so near that a negative U isn't shown.", "At a charge of +1, with four unpaired electrons and 75% of the atoms' spin on one Co, it has 6 O at 2.09 Å, where Zn had 6 O at 2.21 Å. At a charge of 0, with three unpaired electrons and 88% of the atoms' spin on one Co, it has 6 O at 2.11 to 2.27 Å, where Zn had 6 O at 2.21 Å. At a charge of +2, with one unpaired electron and 85% of the atoms' spin on one Co, it has 6 O at 1.96 to 2.03 Å, where Zn had 6 O at 2.21 Å. At a charge of −3, with four unpaired electrons and 65% of the atoms' spin on one Co, it has 4 O at 1.94 to 2.24 Å, where Zn had 6 O at 2.21 Å (of which 2 O are now 2.58 to 2.60 Å away), and lies 0.4 Å off the site.", "Formation energy, not settled: 0.31 eV with the Fermi level in mid-gap (−0.90 eV at the valence-band top and −2.97 eV at the conduction-band bottom), under the conditions of growth that favour the defect most, with chemical potentials, counted from the elements at 0 K, of −1.39 eV for Co and −1.91 eV for Zn, in equilibrium with elemental Pt, solid Ba₂CoO₄ from the Materials Project, solid Ba₂PtO₃ (structure by analogy) and solid Ba₄Pt₃O₉ from the Materials Project. Where the energy is below zero, the defect would form until it had moved the Fermi level.", "At a charge of −3 the defect can capture a hole from the valence-band top, which frees 3.22 eV. Its luminescence isn't settled, since its levels aren't, so these numbers are only for information. The atoms then move, by 5.4 amu^½ Å in mass-weighted distance, and give 1.14 eV to phonons, so the emission peaks at 2.08 eV. Of that relaxation, 0.19 eV is the correction for the cell's size, mostly for the ions' polarisation beyond it. The motion and its forces are only those within the cell. By the forces that set off that motion, the phonons' mean energy is 36 meV, and so the Huang–Rhys factor is 32. That makes the band 0.47 eV wide at half its height in the cold, and 0.61 eV at 300 K. The two states' parabolas cross 0.95 eV up, which is the classical barrier to capture without light. Any error in HSE06's gap passes into these energies. This capture is at the level (−2/−3), 3.22 eV above the valence-band top and 1.09 eV below the conduction-band bottom. That isn't among the levels above, since the state at a charge of −2 misses being stable by 0.00 eV where it comes nearest. In that state, with five unpaired electrons and 53% of the atoms' spin on one Co, it has 5 O at 1.99 to 2.31 Å, where Zn had 6 O at 2.21 Å (of which 1 O is now 2.49 Å away).", "At a charge of −3 at least one starting structure didn't settle, or rearranged the whole cell, and is left out. Where Co has a partly filled d or f shell, its levels are less sure, since r²SCAN misplaces such a shell. The spin isn't settled, since with two unpaired electrons the charge of +1 lies only about 0.07 eV higher than with four. That near the valence-band top, and at so high a charge, (+2/+1) may not lie in the gap at all, given the error of the correction for the cell's size."]}, "run_times": {"this_property": ["Our DFT code, r²SCAN single point (22 atoms, 32 k-points): 15 s on 4 vCPUs (Intel Xeon).", "Our DFT code, HSE06 single point with band energies (22 atoms, 3×3×3 k-mesh, bands at 1 k-point): 57 s on 16 vCPUs (Intel Xeon).", "Our DFT code, r²SCAN single point with band energies (22 atoms, 54 k-points, bands at 4 k-points): 23 s on 4 vCPUs (Intel Xeon).", "Our DFT code, r²SCAN DFPT Γ-point phonons, permittivity and Born charges with their ground state (22 atoms, 32 k-points, further k-points of its own for the field's response): 36 s on 16 vCPUs (AMD EPYC).", "pydefect, finite-size charge corrections, 45 runs: 2 to 5 s each on 4 vCPUs, summing to 1.9 min.", "Its runs, timed or not, include those on the perfect crystal, and any on an element, but not those behind its hull of competing phases."]}}